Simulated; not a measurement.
{"formula": "Re4Ge7", "space_group": "P-4c2", "property": "Bader charges", "method": {"name": "r²SCAN, with Bader's analysis of the density", "program": "our DFT code", "known_error": "In our tests on over 100 crystals, our DFT code's and VASP's mean charges of an element differed by 0.01 e in the median, and by about 0.3 e at most, in perchlorates, where our DFT code's match a calculation with all the electrons."}, "notes": ["Sites are numbered by element in the order of the structure's list, and are given only where an element's atoms differ by 0.05 e or more.", "A Bader charge is not an oxidation state: in a salt it's usually smaller, and in an alloy it also counts how the atoms share the space.", "Our own script averages the atoms' charges, and gives any maximum of the density on a bond between two like atoms of a non-metal or metalloid to those atoms.", "The values leave out spin–orbit coupling.", "The remaining notes are on the crystal's structure and ground state.", "A real form can lie above another if it is made at high pressure or temperature. DFT can also misrank two forms, as r²SCAN puts rutile above anatase, and hcp Co above bcc.", "In an intermetallic compound, boride, carbide or silicide of a transition metal, the gap in r²SCAN can be too wide as well as too narrow."], "caution": "The crystal's structure or ground state is in some doubt; see the notes after the results.", "values": {"mean_charges_e": {"Re": -0.14, "Ge": 0.08}, "charges_of_unlike_sites_e": {"Ge1": 0.13, "Ge2": 0.06, "Ge3": 0.09, "Ge4": 0.08}, "mean_basin_volumes_Å3": {"Re": 16.9, "Ge": 14.3}}, "structure": {"cell": {"a": 5.948, "c": 18.945}, "sites": [["Re", "2a", 0, 0, 0.25], ["Re", "2c", 0, 0, 0], ["Re", "4h", 0.5, 0.5, 0.1301], ["Re", "4i", 0, 0.5, 0.0645], ["Re", "4i", 0, 0.5, 0.3055], ["Ge", "4e", 0.3393, 0.3393, 0.25], ["Ge", "8j", 0.1494, 0.2025, 0.3872], ["Ge", "8j", 0.1521, 0.3234, 0.6823], ["Ge", "8j", 0.2358, 0.3463, 0.9625]], "relaxed_in": "r²SCAN", "starting_structure": "a calculated one from the Materials Project"}, "ground_state": {"method": "r²SCAN", "program": "our DFT code", "energy_above_hull_meV_per_atom": 70, "magnetic_order": "none"}, "notes_on_the_results": {"notes": ["The remaining notes are on the crystal's structure and ground state.", "Another structure of this formula, one built by analogy with a form of Re₄Si₇, in space group C2/m, lies 41 meV per atom below the crystal."]}, "run_times": {"this_property": ["Our DFT code, r²SCAN single point with Bader charges (44 atoms, 64 k-points): 2.5 min on 16 vCPUs (Intel Xeon)."]}}